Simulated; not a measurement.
{"formula": "PrNi", "space_group": "Cmcm", "property": "relaxed structure and ground state", "method": {"name": "PBE+D3", "program": "our DFT code", "in_general": "The crystal is relaxed with density functional theory in our DFT code, a plane-wave PAW code, using PBE+D3, with spin. That is PBE, a GGA functional, with the D3(BJ) correction for dispersion forces. DFT starts from a learned potential's guess (PET-MAD or PET-OMat) where that lies near the starting structure, and from the starting structure too where the guess goes far. A few collinear magnetic orders are tried wherever a moment survives, and the relaxation keeps the starting symmetry unless such an order lowers it. All this is at 0 K, for perfectly ordered crystals, without zero-point energy, spin–orbit coupling or a Hubbard U.", "caveats": ["Holding 4f in the core can leave false steps in formation energy against La and Lu, which keep it in the valence. We haven't measured them in PBE+D3. A frozen 4f shell overstates the lanthanides' contraction. In our r²SCAN tests against measured cells, insulators' volumes were typically 2% too large with Pr or Nd and 1 to 2% too small with Dy to Tm, against 0.5% too large with Y, La or Lu.", "Our PAW files hold the 4f electrons of Pr in the core, as those of a trivalent ion, so its 4f moments and levels are left out unless a method treats that shell by name."]}, "notes": ["Pr is calculated as trivalent, with its 4f electrons held in the core, so their moment and levels are left out. Its PAW file is pslibrary's, regenerated by Quantum ESPRESSO 7.5's atomic code with an added f projector that was set by agreement with VASP.", "Holding 4f in the core can leave false steps in formation energy against La and Lu, which keep it in the valence. We haven't measured them in PBE+D3. A frozen 4f shell overstates the lanthanides' contraction. In our r²SCAN tests against measured cells, insulators' volumes were typically 2% too large with Pr or Nd and 1 to 2% too small with Dy to Tm, against 0.5% too large with Y, La or Lu."], "structure": {"cell": {"a": 3.821, "b": 10.513, "c": 4.309}, "sites": [["Pr", "4c", 0, 0.1389, 0.25], ["Ni", "4c", 0, 0.428, 0.25]], "relaxed_in": "PBE+D3", "starting_structure": "a measured one from the Crystallography Open Database", "before_relaxation": {"space_group": "Cmcm", "cell": {"a": 3.831, "b": 10.543, "c": 4.369}, "sites": [["Pr", "4c", 0, 0.1382, 0.25], ["Ni", "4c", 0, 0.4276, 0.25]]}}, "values": {"volume_Å3_per_atom": 21.63, "density_g_per_cm3": 7.66, "formation_energy_eV_per_atom": -0.26, "band_gap_eV": 0.0, "magnetic_order_without_4f_moments": "none"}, "measured": ["Measured at an unlisted temperature: a = 3.831 Å, b = 10.543 Å and c = 4.369 Å (Physical Review B 68, 134452, 2003; COD 1534001). The relaxed volume is 1.9% smaller. In the measured cell, the relaxed fractional coordinates put every atom within 0.01 Å of its measured place."], "notes_on_the_results": {"notes": ["Relaxed PrNi: space group Cmcm, 4 atoms in the primitive cell, 21.63 Å³ per atom, 7.66 g/cm³", "Neighbours: Pr has 7 Ni (2 at 2.93, 4 at 2.96 and 1 at 3.04 Å) and 8 Pr (2 at 3.63, 4 at 3.71 and 2 at 3.82 Å). Ni has 2 Ni at 2.63 Å (110° apart) and 7 Pr (2 at 2.93, 4 at 2.96 and 1 at 3.04 Å).", "Formation energy: −0.260 eV per atom, from double hcp Pr (space group P6_3/mmc) and ferromagnetic fcc Ni (space group Fm-3m).", "Magnetism: no moments. No lower state came from starting with parallel or opposed spins. Pr's 4f moment is left out, since its 4f electrons are held in the core.", "Band gap (PBE+D3): none, so it is a metal. The density of states at the Fermi level, averaged over about 0.1 eV, is 0.79 per eV per atom."]}, "run_times": {"this_calculation": ["Our DFT code, PBE+D3 single point, 16 runs: from 2 s (4 atoms, 420 k-points, light settings) to 14 s (4 atoms, 420 k-points, spin-polarised, light settings) on 4 vCPUs (AMD EPYC), summing to 2.4 min.", "Our DFT code, PBE+D3 relaxation (4 atoms, 480 k-points, 8 steps): 19 s on 4 vCPUs (AMD EPYC).", "Our DFT code, PBE+D3 relaxation (4 atoms, 2,700 k-points, 7 steps): 20 s on 16 vCPUs (AMD EPYC).", "Our DFT code, PBE+D3 single point with band energies (4 atoms, 480 k-points, bands at 418 k-points): 8 s on 4 vCPUs (AMD EPYC).", "s-dftd3, D3 dispersion energies at several volumes (4 atoms): 1 s on 4 vCPUs (AMD EPYC).", "Together these used 17 vCPU-minutes."]}}